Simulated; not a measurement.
{"property": "adsorption energy", "adsorbate": "phenol", "adsorbate_name": "phenol", "adsorbate_formula": "C6H6O", "surface": "bare Ru(0001)", "series": ["Adsorption of water and the alcohols, ROH, on bare Ru(0001), changing the group R", "Adsorption of substituted benzenes on bare Ru(0001), changing the substituent", "Adsorption of phenol on the close-packed faces of bare metals, changing the metal", "Adsorption of phenol on the metals, nitrides and oxides that meet in selective deposition, changing the surface", "Adsorption of phenol on Ru(0001), changing how the surface is ended"], "definition": "The energy of the slab with one adsorbate, less those of the relaxed clean slab and the free adsorbate, so that a negative one means binding. It has no zero-point, thermal or spin–orbit term.", "method": "Plane-wave PAW DFT, with a dipole correction and Gaussian smearing of 0.2 eV, extrapolated to none. r²SCAN+rVV10 relaxed the slabs at a cutoff of 570 eV with a shifted 2×2 mesh, and their energies are single points with a shifted 3×3 mesh. rev-vdW-DF2 and vdW-DF2 each relaxed the lowest structure and its references again, with no search of its own (so a looser form may be lower in it) and with the slab scaled to its own lattice, at 510 eV (570 for vdW-DF2). The free adsorbate is in a box, at Γ with 0.01 eV of smearing, relaxed from a conformer that the learned potential OrbMol chose. The DFT code's cutoffs are the middle of a smooth edge, and its single points have its search for lower electronic states. The slab's runs have no spin.", "slab": "The slab was cut from the bulk crystal, with 4 atomic layers. The lowest 2 are held at the bulk's places. Its cell has 64 Ru, and one adsorbate on one side, which is 0.99 per nm².", "search": "The learned potential PET-MAD with D3 and another learned potential proposed poses from 240 starts and 64 further moves. DFT took a few steps in 10 trials, and went on to relax 3. The search was for the whole molecule, and didn't look for its reactions, whose products may lie much lower. Starts were put in contact, so a barrier may lie between the gas and a structure here.", "known_errors": "Against 16 measured energies of NH₃ and small organic molecules on Cu, Ag, Au and Pt, r²SCAN+rVV10 failed our check. It missed them by 0.22 eV on average (31% of their mean), always binding too strongly, and changes between like cases by 0.22 eV (42%). The other methods' errors in the energies were 11% in rev-vdW-DF2, 34% in vdW-DF2 and 55% in RPBE (4 cases). Against the RPA on its own structures, on Cu, Ru, Mo and TiN, r²SCAN+rVV10 bound molecules more strongly by 0.42 eV on average (44%, in 38 cases), and atoms and radicals by 0.45 eV (12%, in 17). rev-vdW-DF2 did so by 21% and 13%. In 70 random cases, two searches that were at least as thorough as this one differed by over 0.05 eV in five (by up to 1.2 eV, or about 50%), and in a sixth only one of them found a minimum with the molecule whole. So a lower structure is missed in a few per cent or more. In 25 cases, 1.3 to 2 times the area moved the energy by 0.02 eV on average (1%), and 0.19 at most. On ten metallic faces two more held layers moved CO's and O's energies by 0.06 eV on average (2%), and by 0.13 at most.", "adsorption_energy_eV": {"r²SCAN+rVV10": -2.92, "rev-vdW-DF2": -2.55, "vdW-DF2": -0.84}, "agreement": "The 3 functionals agree on the sign. They span 2.08 eV, or 71% of r²SCAN+rVV10's value.", "log10_of_the_desorption_rate_per_s": {"about": "Only an estimate, which takes the binding energy for the barrier. Its prefactor of 1e16 per second is assumed, and could be off by two or three powers of ten. Each 0.1 eV of error in the energy is about another, and r²SCAN+rVV10 mostly binds too strongly, so the true rate is probably higher, and may lie outside the range. A reaction may come first.", "150 °C": {"r²SCAN+rVV10": -19, "range_over_the_functionals": [-19, 6]}, "300 °C": {"r²SCAN+rVV10": -10, "range_over_the_functionals": [-10, 9]}}, "in_r²SCAN+rVV10": {"geometry": {"about": "A bond here is a distance within 0.4 Å of the sum of two covalent radii, or 0.3 Å with H.", "binding": "4 of its C are each bonded to 1 Ru of the surface; its O is bonded to 1 Ru of the surface.", "bonds_to_the_surface": {"adsorbate C (which had bonds to 2 C and 1 H) to surface Ru": {"ang": [2.15, 2.16, 2.16, 2.53], "bond_index_ICOBI": [0.39, 0.41, 0.39, 0.15]}, "adsorbate O (which had bonds to 1 C and 1 H) to surface Ru": {"ang": [2.42], "bond_index_ICOBI": [0.13]}}, "height_of_its_lowest_C_over_the_outermost_Ru_ang": 2.1, "its_most_changed_bonds_free_and_adsorbed_ang": {"C–C": [[1.389, 1.447], [1.387, 1.443], [1.391, 1.434], [1.389, 1.432]], "O–H": [[0.962, 0.977]], "C–O": [[1.364, 1.374]]}, "largest_move_in_the_slab_but_for_H_ang": {"Ru": 0.06}, "shortest_distance_to_its_periodic_images_ang": 5.55}, "parts_of_the_energy_eV": {"straining_the_slab": 0.17, "straining_the_adsorbate": 0.98, "between_its_periodic_images_without_the_slab": 0.0, "joining_the_two_in_those_shapes": -4.07}, "rVV10's_term_within_the_whole_eV": -0.83, "bader_charges_e": {"net_on_the_adsorbate's_atoms": -0.35, "at_its_closest_bonds_before_and_after": {"adsorbate O (which had bonds to 1 C and 1 H)": [-1.15, -1.16], "adsorbate C (which had bonds to 2 C and 1 H)": [-0.01, -0.1], "surface Ru": [-0.06, 0.11]}}, "dipole_of_the_free_adsorbate_debye": 1.26, "work_function_clean_and_covered_eV": [5.15, 3.97], "d_band_centre_of_the_clean_site_from_the_fermi_level_eV": {"Ru": -1.59}, "other_relaxed_structures": [{"binding": "5 of its C are each bonded to 1 Ru of the surface; its O is bonded to 1 Ru of the surface.", "closest_bonds": ["adsorbate C (which had bonds to 2 C and 1 H) to surface Ru, 2.16 Å", "adsorbate C (which had bonds to 2 C and 1 H) to surface Ru, 2.18 Å"], "energy_from_the_same_zero_eV": -2.77}, {"binding": "6 of its C are each bonded to 1 Ru of the surface.", "closest_bonds": ["adsorbate C (which had bonds to 2 C and 1 O) to surface Ru, 2.14 Å", "adsorbate C (which had bonds to 2 C and 1 H) to surface Ru, 2.15 Å"], "energy_from_the_same_zero_eV": -2.72}], "structure": {"about": "In Å, from the slab's nearest atom, with z along the outward normal.", "cell_ang": [[10.788, 0.0, 0.0], [-5.394, 9.343, 0.0], [0.0, 0.0, 27.0]], "adsorbate": ["O 3.72 2.23 2.35", "C 2.54 1.56 2.13", "C 2.64 0.13 2.13", "C 1.40 -0.61 2.07", "C 0.13 0.04 2.15", "C 0.08 1.47 2.06", "C 1.29 2.26 2.14", "H 3.56 3.20 2.35", "H 3.52 -0.31 2.57", "H 1.45 -1.67 2.34", "H -0.73 -0.50 2.54", "H -0.85 1.97 2.33", "H 1.25 3.26 2.57"], "nearest_atoms_of_the_slab": ["Ru 0.00 0.00 0.00", "Ru 2.75 -0.01 -0.01", "Ru 1.37 2.39 -0.01", "Ru 4.12 2.37 -0.03", "Ru -1.35 2.37 -0.03", "Ru 1.38 -2.36 -0.03", "Ru 2.73 4.74 -0.06", "Ru -1.34 -2.35 -0.05", "Ru 0.02 4.72 -0.06", "Ru 5.46 0.00 -0.06", "Ru -2.70 0.00 -0.06", "Ru 4.10 -2.34 -0.06", "Ru 5.42 4.71 -0.05", "Ru 6.79 2.34 -0.05"]}}, "as_the_other_functionals_relaxed_it": {"rev-vdW-DF2": {"lattice_longer_by_percent": 0.5, "binding": "5 of its C are each bonded to 1 Ru of the surface; its O is bonded to 1 Ru of the surface.", "bond_from_its_C_to_Ru_ang": 2.17}, "vdW-DF2": {"lattice_longer_by_percent": 3.6, "binding": "3 of its C are each bonded to 1 Ru of the surface.", "bond_from_its_C_to_Ru_ang": 2.37}}, "orbital_levels_from_the_vacuum_eV": {"about": "An empty level within 1.2 eV of the vacuum is left out.", "r²SCAN+rVV10": {"free_adsorbate": {"highest_filled": -5.7}}}, "runs_below": "They are those on the slab with its adsorbate, and any that ran out of memory. The references' had like inputs, and are left out with their warnings. The first steps were stopped after six on purpose, which the DFT code can call a failure.", "run_times": ["relaxations with a learned potential, and not DFT (77 atoms): 18 s on one shared H100.", "search for poses with the learned potential PET-MAD-S 1.6.0 and D3 (77 atoms): 676 s on 16 vCPUs (AMD EPYC).", "r²SCAN+rVV10 first steps from several poses in the DFT code, 3 runs (77 atoms): 331 to 1,618 s each on 8 vCPUs (AMD EPYC, Intel Xeon).", "r²SCAN+rVV10 relaxation, 2 runs (77 atoms): 194 to 306 s each on 8 vCPUs (AMD EPYC, Intel Xeon).", "r²SCAN+rVV10 single point, 3 runs (77 atoms): 268 to 1,039 s each on 8 vCPUs (AMD EPYC).", "rev-vdW-DF2 relaxation (77 atoms): 139 s on 8 vCPUs (AMD EPYC).", "rev-vdW-DF2 single point (77 atoms): 78 s on 8 vCPUs (AMD EPYC).", "vdW-DF2 relaxation (77 atoms): 335 s on 8 vCPUs (AMD EPYC).", "vdW-DF2 single point (77 atoms): 79 s on 8 vCPUs (AMD EPYC)."]}